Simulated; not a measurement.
{"material": "CaPd2P2", "structure_type": "space group I4/mmm", "space_group": "I4/mmm (139)", "method": "Plane-wave PAW DFT, on a perfect, fully ordered crystal. r²SCAN, PBEsol and RPBE each relaxed it at 0 K within its space group, and searched its primitive cell for a lower electronic or magnetic state. Each keeps its own lattice. The main method is r²SCAN, whose lattice and moments any further method takes, with no such search. Spin–orbit coupling is left out unless it's named. Each film or square line is a flawless single crystal at 295 K, with the bulk's bands, and with walls that are assumed to scatter every electron diffusely. Grain boundaries, liners, surface states and confinement are left out, so the narrowest widths only show that model's limit. It's solved in the relaxation-time approximation, in which each state takes the transport time of the nearest patch of the Fermi surface in the bulk's full Boltzmann solution for scattering by phonons. A mean is over 192 evenly spread orientations, as for long grains in series.", "lab_check": "This model passed its lab check on elemental metals' films. With diffuse faces the main method differed from 16 measured rises in resistivity of thin single-crystal films, of 6 elemental metals and nearly all from one laboratory, by 39% on average (12 too low), where our limit for passing is 50%, and gave about half of the one magnet's. It differed from 12 less certain values by a factor of 1.5 on average. An earlier study of this model missed a stricter limit on more films. Lines are unchecked. No compound has a firm check.", "conventional_cell_by_method": {"r²SCAN": {"a_A": 4.1435, "c_A": 9.704}, "PBEsol": {"a_A": 4.1147, "c_A": 9.6127}, "RPBE": {"a_A": 4.2219, "c_A": 9.7824}}, "primitive_cell_in_r²SCAN": {"vectors_A": [[-2.0717, 2.0717, 4.852], [2.0717, -2.0717, 4.852], [2.0717, 2.0717, -4.852]], "fractional_sites": [["Ca", 0.0, 0.0, 0.0], ["Pd", 0.75, 0.25, 0.5], ["Pd", 0.25, 0.75, 0.5], ["P", 0.3883, 0.3883, 0.0], ["P", 0.6117, 0.6117, 0.0]]}, "largest_difference_from_a_fuller_solution_on_the_Cartesian_axes_at_5_to_20_nm_percent": {"r²SCAN": 1.1, "PBEsol": 1.1, "RPBE": 1.0, "r²SCAN with spin–orbit coupling": 1.1}, "widths_nm": [2, 3, 4, 5, 7, 10, 15, 20, 30, 50], "mean_resistivity_uohm_cm": {"r²SCAN": {"bulk": 24.4, "film": [59.7, 49.0, 43.3, 39.7, 35.5, 32.2, 29.5, 28.2, 26.8, 25.8], "line": [97.5, 73.8, 61.7, 54.4, 45.9, 39.4, 34.3, 31.7, 29.2, 27.2]}, "PBEsol": {"bulk": 21.1, "film": [54.8, 44.7, 39.3, 35.9, 31.8, 28.6, 26.1, 24.8, 23.5, 22.5], "line": [91.8, 68.9, 57.2, 50.1, 41.9, 35.6, 30.7, 28.2, 25.8, 23.8]}, "RPBE": {"bulk": 26.3, "film": [62.3, 51.3, 45.4, 41.8, 37.4, 34.0, 31.3, 30.0, 28.7, 27.7], "line": [101.0, 76.5, 64.1, 56.6, 47.9, 41.3, 36.1, 33.6, 31.0, 29.1]}, "r²SCAN with spin–orbit coupling": {"bulk": 24.8, "film": [60.3, 49.5, 43.8, 40.2, 36.0, 32.6, 30.0, 28.6, 27.3, 26.3], "line": [98.1, 74.4, 62.2, 54.9, 46.4, 39.9, 34.7, 32.2, 29.6, 27.7]}}, "least_and_most_of_the_orientations_tried_in_r²SCAN_uohm_cm": {"film": {"5 nm": [17.4, 52.2], "10 nm": [14.7, 42.5], "20 nm": [13.1, 36.8]}, "line": {"5 nm": [25.3, 69.2], "10 nm": [18.2, 50.6], "20 nm": [14.7, 40.7]}}, "by_top_face_in_r²SCAN_uohm_cm": {"(001), with the current along [100]": {"film": {"5 nm": 51.7, "10 nm": 42.5, "20 nm": 36.8}, "line": {"5 nm": 66.1, "10 nm": 48.8, "20 nm": 39.7}}, "(001), with the current at right angles to [100]": {"film": {"5 nm": 51.7, "10 nm": 42.5, "20 nm": 36.8}, "line": {"5 nm": 66.1, "10 nm": 48.8, "20 nm": 39.7}}, "(100), with the current along [010]": {"film": {"5 nm": 42.5, "10 nm": 36.4, "20 nm": 33.4}, "line": {"5 nm": 66.1, "10 nm": 48.8, "20 nm": 39.7}}, "(100), with the current at right angles to [010]": {"film": {"5 nm": 17.4, "10 nm": 14.7, "20 nm": 13.1}, "line": {"5 nm": 25.3, "10 nm": 18.2, "20 nm": 14.7}}, "(110), with the current along [1-11]": {"film": {"5 nm": 27.1, "10 nm": 21.8, "20 nm": 19.1}, "line": {"5 nm": 37.3, "10 nm": 26.6, "20 nm": 21.4}}, "(110), with the current at right angles to [1-11]": {"film": {"5 nm": 40.5, "10 nm": 33.0, "20 nm": 29.1}, "line": {"5 nm": 59.2, "10 nm": 42.3, "20 nm": 33.8}}, "(101), with the current along [010]": {"film": {"5 nm": 47.7, "10 nm": 38.9, "20 nm": 34.6}, "line": {"5 nm": 66.6, "10 nm": 49.2, "20 nm": 40.0}}, "(101), with the current at right angles to [010]": {"film": {"5 nm": 23.5, "10 nm": 19.0, "20 nm": 16.7}, "line": {"5 nm": 29.9, "10 nm": 22.2, "20 nm": 18.3}}, "(111), with the current along [1-10]": {"film": {"5 nm": 47.8, "10 nm": 39.3, "20 nm": 34.9}, "line": {"5 nm": 68.8, "10 nm": 50.3, "20 nm": 40.6}}, "(111), with the current at right angles to [1-10]": {"film": {"5 nm": 20.3, "10 nm": 16.8, "20 nm": 15.0}, "line": {"5 nm": 29.0, "10 nm": 20.8, "20 nm": 16.8}}}, "mean_resistivity_of_a_10_nm_line": {"range_across_methods_as_percent_of_their_mean": 15.0, "over_copper's_in_the_same_functional": {"r²SCAN": 4.85, "PBEsol": 4.44, "RPBE": 4.76, "r²SCAN with spin–orbit coupling": 4.91}}, "mean_resistivity_of_a_5_nm_line": {"range_across_methods_as_percent_of_their_mean": 12.0, "over_copper's_in_the_same_functional": {"r²SCAN": 3.75, "PBEsol": 3.49, "RPBE": 3.67, "r²SCAN with spin–orbit coupling": 3.78}}, "run_times": ["r²SCAN relaxation of the crystal, with a search for lower electronic states, in the DFT code (5 atoms): 404 s on 32 vCPUs (AMD EPYC 9755).", "PBEsol relaxation of the crystal, with a search for lower electronic states, in the DFT code (5 atoms): 131 s on 32 vCPUs (AMD EPYC).", "RPBE relaxation of the crystal, with a search for lower electronic states, in the DFT code (5 atoms): 318 s on 32 vCPUs (AMD EPYC 9755).", "r²SCAN phonons and phonon-limited resistivity, in the DFT code (5 atoms): 907 s on 32 vCPUs (AMD EPYC).", "PBEsol phonons and phonon-limited resistivity, in the DFT code (5 atoms): 653 s on 32 vCPUs (Intel Xeon).", "RPBE phonons and phonon-limited resistivity, in the DFT code (5 atoms): 688 s on 32 vCPUs (AMD EPYC).", "r²SCAN with spin–orbit coupling phonons and phonon-limited resistivity, in the DFT code (5 atoms): 25,035 s on 32 vCPUs (Intel Xeon)."]}